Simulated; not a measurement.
{"formula": "C12H11AgF3N3O3S2", "space_group": "P-1", "property": "Bader charges", "method": {"name": "r²SCAN+rVV10, with Bader's analysis of the density", "program": "our DFT code", "known_error": "In our tests on over 100 crystals, our DFT code's and VASP's mean charges of an element differed by 0.01 e in the median, and by about 0.3 e at most, in perchlorates, where our DFT code's match a calculation with all the electrons."}, "notes": ["Sites are numbered by element in the order of the structure's list, and are given only where an element's atoms differ by 0.05 e or more.", "A Bader charge is not an oxidation state: in a salt it's usually smaller, and in an alloy it also counts how the atoms share the space.", "Our own script averages the atoms' charges, and gives any maximum of the density on a bond between two like atoms of a non-metal or metalloid to those atoms.", "The remaining notes are on the crystal's structure and ground state.", "r²SCAN+rVV10 puts Cu's and Ag's filled d levels too high, so such a compound's gap is typically 0.6 to 1.1 eV too narrow, and can close."], "caution": "The crystal's structure or ground state is in some doubt; see the notes after the results.", "structure": {"cell": {"a": 8.763, "b": 9.113, "c": 10.495, "alpha": 75.87, "beta": 86.48, "gamma": 67.39}, "sites": [["Ag", "2i", 0.2312, 0.4979, 0.4167], ["C", "2i", 0.1882, 0.8038, 0.0243], ["C", "2i", 0.1954, 0.9484, 0.0385], ["C", "2i", 0.1843, 0.6879, 0.1363], ["C", "2i", 0.1959, 0.9737, 0.1635], ["C", "2i", 0.194, 0.851, 0.2719], ["C", "2i", 0.1989, 0.8699, 0.4091], ["C", "2i", 0.21, 0.1854, 0.5978], ["C", "2i", 0.251, 0.4432, 0.8268], ["C", "2i", 0.2638, 0.0307, 0.6801], ["C", "2i", 0.4337, 0.9495, 0.708], ["C", "2i", 0.4761, 0.1701, 0.5786], ["C", "2i", 0.493, 0.2168, 0.2031], ["O", "2i", 0.0441, 0.5557, 0.6262], ["O", "2i", 0.065, 0.3831, 0.1642], ["O", "2i", 0.1106, 0.752, 0.7113], ["N", "2i", 0.1898, 0.7097, 0.2577], ["N", "2i", 0.315, 0.2569, 0.5458], ["N", "2i", 0.4612, 0.979, 0.3437], ["H", "2i", 0.0807, 0.2575, 0.5707], ["H", "2i", 0.1075, 0.8343, 0.4702], ["H", "2i", 0.1819, 0.7809, 0.9287], ["H", "2i", 0.197, 0.0427, 0.953], ["H", "2i", 0.1743, 0.5749, 0.1304], ["H", "2i", 0.1808, 0.9947, 0.4097], ["H", "2i", 0.1962, 0.0871, 0.178], ["H", "2i", 0.178, 0.9725, 0.7183], ["H", "2i", 0.3681, 0.282, 0.2321], ["H", "2i", 0.5185, 0.7943, 0.8971], ["H", "2i", 0.4297, 0.7135, 0.7985], ["S", "2i", 0.0633, 0.6114, 0.7415], ["S", "2i", 0.394, 0.7303, 0.4949], ["F", "2i", 0.2286, 0.3015, 0.8621], ["F", "2i", 0.2901, 0.4759, 0.9351], ["F", "2i", 0.3809, 0.4222, 0.7487]], "relaxed_in": "r²SCAN+rVV10", "starting_structure": "a measured one from the Crystallography Open Database"}, "values": {"mean_charges_e": {"Ag": 0.62, "C": 0.4, "O": -1.4, "N": -1.29, "H": 0.09, "S": 1.83, "F": -0.68}, "charges_of_unlike_sites_e": {"C1": -0.02, "C2": -0.04, "C3": 0.51, "C4": 0.0, "C5": 0.53, "C6": -0.09, "C7": 0.53, "C8": 1.8, "C9": -0.01, "C10": 0.57, "C11": 1.04, "C12": -0.03, "H1": 0.11, "H2": 0.09, "H3": 0.1, "H4": 0.08, "H5": 0.14, "H6": 0.1, "H7": 0.12, "H8": 0.11, "H9": 0.07, "H10": 0.05, "H11": 0.05, "S1": 3.5, "S2": 0.17}, "mean_basin_volumes_Å3": {"Ag": 21.6, "C": 9.3, "O": 17.3, "N": 13.8, "H": 5.9, "S": 13.5, "F": 15.4}}, "ground_state": {"method": "r²SCAN+rVV10", "program": "our DFT code", "energy_above_hull_meV_per_atom": 291, "magnetic_order": "none"}, "notes_on_the_results": {"notes": ["The basins leave out 3% of the cell, where the density is under 0.001 electrons per bohr³.", "The remaining notes are on the crystal's structure and ground state.", "The crystal's relaxation moved far from the starting structure.", "Its volume ends 7% smaller than in the measured structure from which it began. The calculation leaves out thermal and zero-point expansion."]}, "run_times": {"this_property": ["Our DFT code, r²SCAN+rVV10 single point with Bader charges (70 atoms, 60 k-points): 1.9 min on 16 vCPUs (Intel Xeon)."]}}